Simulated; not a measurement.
{"formula": "Na2Cu4S3", "space_group": "C2/m", "property": "point defect", "of": {"defect": "Ni on Cu's site", "site": ["Cu", "4i", 0.475, 0, 0.8676]}, "method": {"name": "HSE06 supercell at one k-point, with the atoms held where r²SCAN left them after a search in PBEsol, and corrected for its size", "program": "VASP 6.6.1, with our DFT code for the band gap and the permittivities, and pydefect 0.10.1 for the correction", "known_error": "Twelve levels of V to Ni in five semiconductors, none an oxide or halide, lay 0.2 eV too near the valence band on average and up to 0.75."}, "notes": ["Where Ni has a partly filled d or f shell, its levels are less sure, since its structures and spins come from semilocal functionals, and a hybrid too can misplace such a shell.", "Only the nearest neighbours are listed, so longer bonds may be left out.", "The remaining notes are on the crystal's structure and ground state.", "r²SCAN puts Cu's and Ag's filled d levels too high, so such a compound's gap is typically 0.6 to 1.1 eV too narrow, and can close."], "values": {"host_band_gap_eV": 0.78, "stable_charges": [0], "transition_levels": []}, "structure": {"cell": {"a": 15.959, "b": 3.798, "c": 10.198, "beta": 107.92}, "sites": [["Na", "4i", 0.1688, 0, 0.3423], ["Na", "4i", 0.3122, 0, 0.1573], ["Cu", "4i", 0.0896, 0, 0.0079], ["Cu", "4i", 0.0863, 0, 0.5869], ["Cu", "4i", 0.475, 0, 0.8676], ["Cu", "4i", 0.4843, 0, 0.6178], ["S", "4i", 0.0282, 0, 0.7722], ["S", "4i", 0.3355, 0, 0.8859], ["S", "4i", 0.3509, 0, 0.4554]], "relaxed_in": "r²SCAN", "starting_structure": "a measured one from the Crystallography Open Database"}, "ground_state": {"method": "r²SCAN", "program": "our DFT code", "energy_above_hull_meV_per_atom": 19, "magnetic_order": "none"}, "notes_on_the_results": {"notes": ["Charges from +3 to −1 were calculated, in a supercell of 54 atoms whose images lie 9.8 Å apart. There, at one mean-value k-point, away from Γ, VASP relaxed 26 defect structures with PBEsol, and then, with r²SCAN, the best at each charge that the defect held. A relaxation stops, often at its first step in the second functional, once it is predicted to gain under 4 meV more in the first or 8 meV in the second, and that gain is counted. One that runs out of steps may have up to 50 meV left. The size correction (after Kumagai and Oba) uses a static permittivity of 10.3 to 16.0 by axis, from our DFT code's perturbation theory with r²SCAN. That functional gives this crystal a direct gap of only 0.13 eV, so the permittivity is a rough one, from a coarse k-mesh that avoids the points of high symmetry. Of three sites it is on the one that is lowest at a charge of +1, by 0.04 and 0.10 eV in PBEsol. Its other charges were started only there, and on another site its levels may differ. Of the four sites that Cu has, only three were calculated.", "VASP then ran HSE06 on two of the defect's structures and on the perfect cell, with the atoms held. Those are the states that were stable in r²SCAN or might become so, with any other spin that lay lowest in PBEsol but that neither of the two could hold, and the hybrid hasn't tested any other charge. The valence-band top is the perfect cell's highest level, moved by r²SCAN's step from its k-point to the true top, and the gap of 0.8 eV is HSE06's by our DFT code.", "The defect is neutral at every Fermi level, with no level found in the gap. No positive state was found to be stable in the gap. No negative state was found to be stable in the gap.", "Counting from the valence-band top, the study from r²SCAN's energies, in the same gap, has no level in the gap.", "At a charge of 0, with one unpaired electron and 83% of the atoms' spin on one Ni, it has 3 S at 2.23 to 2.32 Å and 6 Cu at 2.57 to 2.75 Å, where Cu had 3 S at 2.29 to 2.40 Å and 6 Cu at 2.57 to 2.72 Å."]}, "run_times": {"this_property": ["Our DFT code, r²SCAN single point (18 atoms, 36 k-points): 15 s on 4 vCPUs (AMD EPYC).", "Our DFT code, HSE06 single point, 2 runs (18 atoms, 60 k-points): 3.0 to 3.8 min each on 16 vCPUs (AMD EPYC).", "Our DFT code, HSE06 single point with band energies (18 atoms, 60 k-points, bands at 5 k-points): 6.9 min on 16 vCPUs (AMD EPYC).", "Our DFT code, r²SCAN single point with band energies (18 atoms, 60 k-points, bands at 4 k-points): 18 s on 4 vCPUs (AMD EPYC).", "Our DFT code, r²SCAN DFPT permittivity and Born charges with their ground state (18 atoms, 36 k-points): 5.8 min on 16 vCPUs (AMD EPYC).", "Our DFT code, r²SCAN DFPT Γ-point phonons with their ground state (18 atoms, 36 k-points): 30 min on 16 vCPUs (AMD EPYC).", "pydefect, finite-size charge corrections, 26 runs: 2 to 3 s each on 4 vCPUs, summing to 66 s.", "Its runs, timed or not, include those on the perfect crystal, and the semilocal search for the defect's structures."]}}